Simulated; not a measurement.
{"formula": "ZnGa4As4S", "space_group": "R3m", "property": "point defect", "of": {"defect": "Zn vacancy"}, "method": {"name": "HSE06 supercell at one k-point, with the atoms held where r²SCAN left them after a search in PBEsol, and corrected for its size", "program": "VASP 6.6.1, with our DFT code for the band gap and the permittivities, and pydefect 0.10.1 for the correction"}, "notes": ["Charges from +4 to −2 were calculated, in a supercell of 70 atoms whose images lie 10.5 Å apart. There, at one mean-value k-point, away from Γ, VASP relaxed 22 defect structures with PBEsol, and then, with r²SCAN, the best at each charge that the defect held. A relaxation stops, often at its first step in the second functional, once it is predicted to gain under 4 meV more in the first or 8 meV in the second, and that gain is counted. One that runs out of steps may have up to 50 meV left. The size correction (after Kumagai and Oba) uses a static permittivity of 12.3 to 12.8 by axis.", "At a charge of 0 or above, the vacancy's holes can bond the anions around it in many ways. So further starting structures brought those anions together, or moved one towards the empty site. The most promising new structures, if any, were also relaxed in r²SCAN, and count where it finds them clearly lower. A still lower one isn't ruled out."], "caution": "Some of these results are doubtful; see the notes after them.", "structure": {"cell": {"a": 3.977, "c": 48.6}, "sites": [["Zn", "3a", 0, 0, 0], ["Ga", "3a", 0, 0, 0.1994], ["Ga", "3a", 0, 0, 0.3978], ["Ga", "3a", 0, 0, 0.6003], ["Ga", "3a", 0, 0, 0.7985], ["As", "3a", 0, 0, 0.1486], ["As", "3a", 0, 0, 0.5496], ["As", "3a", 0, 0, 0.7477], ["As", "3a", 0, 0, 0.9505], ["S", "3a", 0, 0, 0.3501]], "relaxed_in": "r²SCAN", "starting_structure": "a calculated one, made by putting other elements into a structure from the Materials Project or the Crystallography Open Database and relaxing it with the learned potential PET-OMat"}, "values": {"host_band_gap_eV": 1.42, "stable_charges": [0, -1, -2], "further_charges_may_be_stable": true, "transition_levels": [{"charges": "0/-1", "above_valence_band_eV": null, "below_conduction_band_eV": null}, {"charges": "-1/-2", "above_valence_band_eV": null, "below_conduction_band_eV": null}]}, "ground_state": {"method": "r²SCAN", "program": "our DFT code", "energy_above_hull_meV_per_atom": 22, "magnetic_order": "none"}, "notes_on_the_results": {"notes": ["VASP then ran HSE06 on three of the defect's structures and on the perfect cell, with the atoms held. Those are the states that were stable in r²SCAN or might become so, and the hybrid hasn't tested any other charge. The valence-band top is the perfect cell's highest level, moved by r²SCAN's step from its k-point to the true top, and the gap of 1.4 eV is HSE06's by our DFT code.", "A carrier is widely spread in the hybrid. In so small a cell its exchange with itself and the size correction then make its level too deep, so that isn't settled. In our tests such acceptors came out 0.15 to 0.35 eV deeper than measured.", "As the Fermi level rises through the gap, the defect's charge goes from 0 to −1, then −2. (0/−1) isn't settled: at a charge of 0, a further hole may well be held like the one before it, but this method can't show by how much. (−1/−2) isn't settled, and came out 0.29 eV above the valence-band top and 1.13 eV below the conduction-band bottom. It isn't known whether the defect can turn positive.", "Counting from the valence-band top, the study from r²SCAN's energies, in the same gap, has (0/−1) shallow, about 0.037 eV from the valence-band top by a hydrogen-like model; (−1/−2) shallow, about 0.15 eV from the valence-band top by a hydrogen-like model.", "At a charge of −2, its nearest As (at first 2.41 Å away) moves about 0.25 Å inwards, and its 3 nearest S (at first 2.44 Å away) move about 0.1 Å outwards. At a charge of −1, with one unpaired electron and 64% of the atoms' spin on seven As, its nearest As (at first 2.41 Å away) moves about 0.25 Å inwards, and its 3 nearest S (at first 2.44 Å away) move about 0.1 Å outwards.", "At a charge of −1 a carrier has a wide orbital, which in so small a cell gains up to 0.08 eV too much by exchange with itself, so it may be bound that much less.", "These further numbers aren't settled. By HSE06's own states, at 0, −1 and −2, (0/−1) lies 0.03 eV inside the valence band. The energy of so spread a hole depends on the cell. At its one k-point, the perfect crystal's highest filled level lies 0.22 eV below the valence-band top, and the hole gains up to 0.08 eV by exchange with itself.", "The remaining notes are on the crystal's structure and ground state.", "At its size, the gap in r²SCAN is typically 20 to 40% too narrow, by our tests, and can be under half the real one."], "on_the_method": {"known_error": "This sort of defect wasn't checked systematically, but donors' levels deeper than 0.1 eV were 0.3 eV from measured ones on average, and anion vacancies' 0.5 eV."}}, "run_times": {"this_property": ["Our DFT code, r²SCAN single point (10 atoms, 49 k-points): 7 s on 4 vCPUs (Intel Xeon 6975P-C).", "Our DFT code, HSE06 single point with band energies (10 atoms, 100 k-points, bands at 2 k-points): 1.9 min on 16 vCPUs (AMD EPYC).", "Our DFT code, r²SCAN single point with band energies (10 atoms, 100 k-points, bands at 4 k-points): 11 s on 4 vCPUs (AMD EPYC).", "Our DFT code, r²SCAN DFPT Γ-point phonons, permittivity and Born charges with their ground state (10 atoms, 121 k-points, 484-point k-mesh for the density and further k-points of its own for the field's response): 3.0 min on 16 vCPUs (AMD EPYC).", "pydefect, finite-size charge corrections, 26 runs: 2 to 3 s each on 4 vCPUs, summing to 65 s.", "Its runs, timed or not, include those on the perfect crystal, and the semilocal search for the defect's structures."]}}